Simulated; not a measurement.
{"material": "amorphous Al₀.₉Y₀.₁O₁.₅ on SiGe", "family": "amorphous insulators on silicon, germanium and other cubic channels", "design": {"channel": "SiGe", "host": "Al", "guest": "Y", "share": 0.1, "nitrogen": 0}, "what": "one cell of amorphous Al₀.₉Y₀.₁O₁.₅", "formula": "Al43Y5O72", "method": "Quenched from the melt with the learned potential PET-MAD, which also gave the vibrations, and relaxed with its cell in r²SCAN (our DFT code). The gap with vibrations is from one snapshot, so its difference from the gap at rest is noisy. A gap is at Γ. It passes over one filled level for every 20 anions, and up to as many empty ones that are spread over fewer than ten atoms. Our DFT code is version 0.2.0, and VASP is version 6.6.1, in our patched build r10. PET-MAD gives forces in two ways, as the gradient of its energy and by a quicker direct prediction, which needn't agree with it. This cell was quenched with the gradient, and the glasses in the method's own check against measurements with the direct forces. The optical permittivity is from r²SCAN in VASP.", "check_against_measurements": {"summary": "This method failed its check, against internal photoemission from one group on 12 channels and photoemission from seven groups on silicon. Between channels, a change in the insulator's conduction edge over the channel's valence edge was 0.68 eV off (root mean square), where 0.5 was allowed and predicting no change gives 0.70. A change of insulator was 0.69 eV off for electrons, against 0.64, and 0.87 for holes, against 0.92. Without silica, both were about twice as far off as predicting no change. Against internal photoemission, the conduction edges of insulators other than silica lay 0.5 eV too low on silicon, on average, and 0.5 eV too high on germanium. Barriers for holes were 0.7 eV too high on average, and Al₂O₃'s and HfO₂'s on silicon 0.9 to 2.3 eV too high. Nine of the alloy channels weren't compared, SiGe among them. The channel's gap, which the barrier for electrons subtracts, is unchecked, as are the density, the permittivity and the bonds.", "properties": {}}, "caveats": ["By our own rule, a cell is partly crystallised if its cations' strongest Bragg peak is over half a perfect crystal's. Glassy ones have 0.15 to 0.4 of it, and some lie between.", "The hybrid's gaps of these glasses can miss those of real films by about 2 eV either way. Silica's is 9.9 eV against a measured 8.9 (Afanas'ev and Stesmans, 2000)."], "quench_ps": 13.8, "partly_crystallised": false, "density_g_cm3": 3.065, "optical_permittivity_zz": 2.686, "gap_ev": {"r2scan": 4.589, "hse06": 5.653, "dielectric_dependent_pbe0": 7.623, "dielectric_dependent_pbe0_with_vibrations": 7.367}, "cations": {"Al": {"anions_around": 4.326, "median_bond_angstrom": 1.782}, "Y": {"anions_around": 6.8, "median_bond_angstrom": 2.322}}, "largest_force_left_ev_angstrom": 0.027, "structure_from_learned_potential": {"lattice_angstrom": [[11.447, 0.0, 0.0], [0.0, 11.447, 0.0], [0.0, 0.0, 11.447]], "sites_fractional": [["O", 0.3471, 0.7689, 0.5154], ["O", 0.3555, 0.3939, 0.4286], ["O", 0.1824, 0.2736, 0.4207], ["O", 0.0125, 0.0806, 0.4261], ["Al", 0.5042, 0.4261, 0.3923], ["O", 0.5649, 0.5553, 0.3512], ["Al", 0.9992, 0.2784, 0.8422], ["O", 0.4495, 0.158, 0.4195], ["Al", 0.6097, 0.0329, 0.6651], ["O", 0.1814, 0.7003, 0.05], ["O", 0.5197, 0.0154, 0.0181], ["O", 0.9345, 0.2915, 0.9805], ["Al", 0.1755, 0.2806, 0.6676], ["O", 0.9405, 0.8866, 0.8483], ["Al", 0.6585, 0.6212, 0.9233], ["O", 0.5568, 0.3937, 0.5334], ["Al", 0.6608, 0.6652, 0.3685], ["Al", 0.4939, 0.8029, 0.5617], ["Al", 0.1281, 0.0474, 0.1063], ["Al", 0.8631, 0.2746, 0.2702], ["Al", 0.6608, 0.8019, 0.7783], ["O", 0.2665, 0.0775, 0.5187], ["Al", 0.325, 0.2377, 0.4771], ["Al", 0.2812, 0.0097, 0.8627], ["O", 0.19, 0.5909, 0.4783], ["Al", 0.202, 0.4295, 0.4477], ["Al", 0.6271, 0.3047, 0.1604], ["O", 0.1451, 0.9058, 0.4317], ["Al", 0.5171, 0.4091, 0.9049], ["O", 0.5739, 0.7724, 0.9239], ["O", 0.714, 0.6265, 0.0659], ["Al", 0.2723, 0.8283, 0.3875], ["O", 0.3947, 0.1164, 0.8393], ["O", 0.2238, 0.7298, 0.2817], ["O", 0.5528, 0.1735, 0.6667], ["O", 0.1521, 0.4161, 0.6008], ["Al", 0.0659, 0.977, 0.3159], ["Al", 0.7799, 0.6532, 0.6018], ["O", 0.5288, 0.7531, 0.7008], ["O", 0.7575, 0.0419, 0.623], ["O", 0.5862, 0.1522, 0.178], ["O", 0.3265, 0.2616, 0.6378], ["Al", 0.0988, 0.7629, 0.1588], ["Al", 0.2894, 0.6423, 0.5844], ["O", 0.7388, 0.4826, 0.8775], ["O", 0.5344, 0.371, 0.7563], ["O", 0.9846, 0.968, 0.6258], ["O", 0.9159, 0.9213, 0.2615], ["O", 0.0365, 0.4987, 0.0836], ["O", 0.7477, 0.7417, 0.262], ["O", 0.9518, 0.7818, 0.0637], ["Al", 0.638, 0.2751, 0.583], ["Al", 0.537, 0.4892, 0.6527], ["O", 0.8345, 0.8912, 0.4448], ["O", 0.742, 0.1323, 0.9958], ["O", 0.7709, 0.3577, 0.1765], ["O", 0.5598, 0.3203, 0.2973], ["O", 0.9482, 0.1314, 0.8265], ["O", 0.2053, 0.5147, 0.8895], ["Y", 0.41, 0.1761, 0.0281], ["Al", 0.6758, 0.7662, 0.1255], ["Al", 0.8035, 0.457, 0.7311], ["Y", 0.8848, 0.1957, 0.5692], ["O", 0.7652, 0.3243, 0.6528], ["Al", 0.4335, 0.2401, 0.7489], ["O", 0.7683, 0.7184, 0.8581], ["Al", 0.6562, 0.0467, 0.0825], ["O", 0.1653, 0.0027, 0.7698], ["O", 0.1523, 0.2898, 0.8242], ["O", 0.3932, 0.9241, 0.3574], ["O", 0.9773, 0.0462, 0.0537], ["O", 0.6333, 0.9991, 0.337], ["O", 0.9918, 0.6238, 0.8896], ["O", 0.4072, 0.5669, 0.6465], ["Y", 0.8509, 0.4649, 0.0335], ["O", 0.1208, 0.9107, 0.1793], ["Al", 0.1091, 0.5905, 0.9831], ["Al", 0.0618, 0.2134, 0.3484], ["Al", 0.1332, 0.6224, 0.3388], ["Al", 0.9002, 0.9193, 0.1056], ["O", 0.3792, 0.3286, 0.8929], ["O", 0.2177, 0.679, 0.7125], ["O", 0.2228, 0.3344, 0.0763], ["Al", 0.1133, 0.0361, 0.5468], ["Al", 0.0152, 0.995, 0.7781], ["O", 0.675, 0.5568, 0.6622], ["Al", 0.4012, 0.0242, 0.4761], ["O", 0.8104, 0.1314, 0.2639], ["Al", 0.5376, 0.8773, 0.3149], ["O", 0.5023, 0.9593, 0.5736], ["O", 0.0064, 0.7007, 0.2939], ["O", 0.9478, 0.3947, 0.7656], ["Al", 0.9125, 0.7537, 0.9095], ["Al", 0.841, 0.9178, 0.5953], ["O", 0.147, 0.4741, 0.3], ["Al", 0.1124, 0.3944, 0.1677], ["O", 0.243, 0.0658, 0.0082], ["O", 0.7435, 0.913, 0.0939], ["Y", 0.3779, 0.6853, 0.8271], ["O", 0.0098, 0.2919, 0.2161], ["O", 0.1312, 0.108, 0.2478], ["Y", 0.0701, 0.5495, 0.7199], ["O", 0.7586, 0.7998, 0.6501], ["Al", 0.8862, 0.1449, 0.9734], ["O", 0.5428, 0.8086, 0.1835], ["O", 0.6898, 0.1977, 0.4613], ["O", 0.6134, 0.9512, 0.7947], ["Al", 0.2362, 0.3709, 0.9284], ["O", 0.8932, 0.5767, 0.662], ["Al", 0.8729, 0.7654, 0.3492], ["Al", 0.51, 0.9131, 0.9078], ["O", 0.5126, 0.5598, 0.9027], ["O", 0.9267, 0.2884, 0.4113], ["O", 0.0746, 0.1768, 0.6226], ["Al", 0.5912, 0.1633, 0.3442], ["O", 0.5764, 0.7796, 0.4338], ["O", 0.3653, 0.8792, 0.869], ["O", 0.7963, 0.659, 0.4502], ["O", 0.554, 0.3333, 0.0313], ["Al", 0.7924, 0.999, 0.3358]]}, "structure_after_r2scan": {"lattice_angstrom": [[11.002, -0.015, 0.11], [-0.015, 11.699, -0.13], [0.11, -0.13, 11.607]], "sites_fractional": [["O", 0.3379, 0.7701, 0.5179], ["O", 0.3598, 0.3904, 0.4255], ["O", 0.1822, 0.2738, 0.4224], ["O", 0.0055, 0.0838, 0.4264], ["Al", 0.5137, 0.4234, 0.3906], ["O", 0.5592, 0.5565, 0.3529], ["Al", 0.9941, 0.2728, 0.8396], ["O", 0.4539, 0.1582, 0.4163], ["Al", 0.6079, 0.0323, 0.6665], ["O", 0.1889, 0.6957, 0.0537], ["O", 0.5166, 0.0148, 0.011], ["O", 0.9482, 0.2813, 0.9856], ["Al", 0.1725, 0.2827, 0.6604], ["O", 0.9375, 0.8839, 0.8551], ["Al", 0.6449, 0.6294, 0.9251], ["O", 0.5628, 0.3994, 0.531], ["Al", 0.656, 0.6653, 0.3718], ["Al", 0.488, 0.8097, 0.5613], ["Al", 0.1359, 0.0431, 0.1113], ["Al", 0.864, 0.2816, 0.2673], ["Al", 0.6606, 0.7975, 0.7708], ["O", 0.2622, 0.0833, 0.5186], ["Al", 0.3299, 0.2408, 0.4748], ["Al", 0.2789, 0.0135, 0.8628], ["O", 0.1886, 0.5865, 0.4736], ["Al", 0.2007, 0.4283, 0.4452], ["Al", 0.6323, 0.2965, 0.1534], ["O", 0.1396, 0.9085, 0.4308], ["Al", 0.5431, 0.4135, 0.8969], ["O", 0.5612, 0.7705, 0.9114], ["O", 0.709, 0.6364, 0.0609], ["Al", 0.2697, 0.8283, 0.3911], ["O", 0.392, 0.1192, 0.837], ["O", 0.2319, 0.7281, 0.2842], ["O", 0.5562, 0.1722, 0.677], ["O", 0.1461, 0.4153, 0.5979], ["Al", 0.0684, 0.9793, 0.3163], ["Al", 0.7856, 0.6466, 0.6034], ["O", 0.5264, 0.7543, 0.6916], ["O", 0.7573, 0.0339, 0.6117], ["O", 0.5742, 0.151, 0.177], ["O", 0.3299, 0.2643, 0.634], ["Al", 0.1077, 0.7644, 0.1623], ["Al", 0.2809, 0.6449, 0.5836], ["O", 0.7105, 0.4758, 0.8792], ["O", 0.54, 0.3723, 0.7431], ["O", 0.9887, 0.9611, 0.6279], ["O", 0.9183, 0.9409, 0.2543], ["O", 0.0395, 0.4921, 0.0832], ["O", 0.7483, 0.7383, 0.2664], ["O", 0.9548, 0.7843, 0.0661], ["Al", 0.6307, 0.2842, 0.5993], ["Al", 0.5306, 0.4922, 0.6487], ["O", 0.8433, 0.8861, 0.4383], ["O", 0.7466, 0.1322, 0.0169], ["O", 0.7802, 0.3559, 0.1647], ["O", 0.5817, 0.3202, 0.2986], ["O", 0.9414, 0.1271, 0.8304], ["O", 0.2111, 0.5166, 0.8914], ["Y", 0.4114, 0.183, 0.0222], ["Al", 0.6781, 0.7666, 0.1335], ["Al", 0.7951, 0.4591, 0.7356], ["Y", 0.8724, 0.1986, 0.5528], ["O", 0.7716, 0.3277, 0.6574], ["Al", 0.4303, 0.2412, 0.7516], ["O", 0.7655, 0.7117, 0.8518], ["Al", 0.6489, 0.0421, 0.0865], ["O", 0.1617, 0.0111, 0.7713], ["O", 0.1512, 0.301, 0.8153], ["O", 0.3909, 0.9254, 0.3631], ["O", 0.9848, 0.0415, 0.0537], ["O", 0.6361, 0.9991, 0.3389], ["O", 0.9887, 0.6216, 0.9003], ["O", 0.3975, 0.5676, 0.6453], ["Y", 0.8568, 0.4515, 0.012], ["O", 0.1322, 0.9096, 0.1821], ["Al", 0.1111, 0.5886, 0.9895], ["Al", 0.0637, 0.2128, 0.346], ["Al", 0.1402, 0.6174, 0.3336], ["Al", 0.9024, 0.9202, 0.1035], ["O", 0.3899, 0.3287, 0.8852], ["O", 0.2038, 0.6784, 0.7118], ["O", 0.2325, 0.3338, 0.0676], ["Al", 0.1075, 0.0406, 0.5483], ["Al", 0.0079, 0.9914, 0.7801], ["O", 0.6731, 0.5582, 0.6665], ["Al", 0.4018, 0.0299, 0.475], ["O", 0.7913, 0.1454, 0.2845], ["Al", 0.5386, 0.8791, 0.3176], ["O", 0.4966, 0.9628, 0.5751], ["O", 0.0096, 0.6991, 0.2912], ["O", 0.931, 0.4044, 0.8065], ["Al", 0.91, 0.7525, 0.9144], ["Al", 0.8438, 0.9123, 0.5877], ["O", 0.1513, 0.4705, 0.2951], ["Al", 0.1178, 0.3897, 0.1632], ["O", 0.2463, 0.0676, 0.0087], ["O", 0.7404, 0.911, 0.0948], ["Y", 0.3695, 0.687, 0.8292], ["O", 0.0179, 0.2842, 0.2133], ["O", 0.1368, 0.1051, 0.2513], ["Y", 0.0726, 0.5388, 0.7325], ["O", 0.7696, 0.7933, 0.6473], ["Al", 0.8944, 0.1405, 0.9804], ["O", 0.5393, 0.8124, 0.1868], ["O", 0.6842, 0.203, 0.478], ["O", 0.6159, 0.9464, 0.7898], ["Al", 0.243, 0.3743, 0.9226], ["O", 0.8969, 0.5642, 0.662], ["Al", 0.8738, 0.7553, 0.3552], ["Al", 0.5068, 0.9124, 0.9031], ["O", 0.4995, 0.5591, 0.8989], ["O", 0.9288, 0.2959, 0.4053], ["O", 0.063, 0.1811, 0.6255], ["Al", 0.6082, 0.1672, 0.3448], ["O", 0.5741, 0.7834, 0.4334], ["O", 0.357, 0.8818, 0.8653], ["O", 0.7962, 0.6547, 0.4524], ["O", 0.5617, 0.3335, 0.0264], ["Al", 0.7986, 0.0031, 0.34]]}, "run_times": ["r²SCAN and HSE06 on the channel's crystal in our DFT code (8 atoms): 40 s on 16 vCPUs (AMD EPYC).", "melt and quench of the insulator on the channel with PET-MAD, 10 runs (244 atoms): 1,298 to 1,813 s each on 16 vCPUs (AMD EPYC).", "r²SCAN relaxation of the stack in our DFT code, 10 runs (244 atoms): 127 to 325 s each on 16 vCPUs (AMD EPYC, Intel Xeon).", "melt, quench and vibrations of the glass with PET-MAD, on its energy's gradient, 6 runs (120 atoms): 4,502 to 6,477 s each on 4 vCPUs (AMD EPYC).", "r²SCAN relaxation of the glass in our DFT code, 6 runs (120 atoms): 83 to 500 s each on 16 vCPUs (AMD EPYC, Intel Xeon).", "levels of the glass in our DFT code, once with HSE06 and twice with dielectric-dependent PBE0, 6 runs (120 atoms): 126 to 377 s each on 16 vCPUs (AMD EPYC, Intel Xeon)."]}